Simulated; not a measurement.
{"formula": "Ca2RhCu", "space_group": "Amm2", "property": "Bader charges", "method": {"name": "r²SCAN, with Bader's analysis of the density", "program": "our DFT code", "known_error": "In our tests on over 100 crystals, our DFT code's and VASP's mean charges of an element differed by 0.01 e in the median, and by about 0.3 e at most, in perchlorates, where our DFT code's match a calculation with all the electrons."}, "notes": ["A Bader charge is not an oxidation state: in a salt it's usually smaller, and in an alloy it also counts how the atoms share the space.", "Our own script averages the atoms' charges, and gives any maximum of the density on a bond between two like atoms of a non-metal or metalloid to those atoms.", "Electrons between the atoms, as in an electride, count as an atom's unless the density has a maximum there."], "values": {"mean_charges_e": {"Ca": 1.3, "Rh": -1.66, "Cu": -0.94}, "mean_basin_volumes_Å3": {"Ca": 15.3, "Rh": 34.0, "Cu": 26.4}}, "structure": {"cell": {"a": 4.19, "b": 4.15, "c": 10.48}, "sites": [["Ca", "2a", 0, 0, 0], ["Ca", "2b", 0.5, 0, 0.283], ["Rh", "2a", 0, 0, 0.7015], ["Cu", "2b", 0.5, 0, 0.582]], "relaxed_in": "r²SCAN", "starting_structure": "a calculated one from the Alexandria database"}, "ground_state": {"method": "r²SCAN", "program": "our DFT code", "energy_above_hull_meV_per_atom": 44, "magnetic_order": "none"}, "run_times": {"this_property": ["Our DFT code, r²SCAN single point with Bader charges (4 atoms, 2,304 k-points): 76 s on 4 vCPUs (Intel Xeon)."]}}